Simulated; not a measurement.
{"material": "amorphous SiO₂/largely crystalline HfO₂ with an oxide layer of Ac, at 10.9×10¹⁴ cations/cm²", "family": "thinner and thicker dipole layers between amorphous silica and largely crystalline hafnia", "design": {"dopant": "Ac", "codopant": null, "share": 50, "cations": 12}, "added_cations_1e14_per_cm2": {"Ac": 10.88}, "method": "Learned potentials made this structure. NEP89 quenched the two films, and PET-MAD relaxed them, and then, with every mass set to 25 u, melted the middle of the stack at 5000 K, held it at 3200 K for 4.5 ps, cooled it to 1400 K in 9 ps and then to 100 K, and relaxed it. r²SCAN at 500 eV (PAW, Γ point, dipole correction) then relaxed it for up to 12 steps, towards 0.12 eV/Å. Atoms tagged 0 stayed where the potentials put them, and those tagged 2 moved as one body. The undoped stacks' and crystalline oxides' values were calculated beforehand in the DFT code, with the same PAW files. A threshold shift is the vacuum step of a blank, which is the same stack with a layer of HfO₂, less this stack's. The blank's layer has as many cations as this one. What HSE06 adds to the blank is taken from a blank with eight. No cell was tested for whether bonds still join the silica to the hafnia.", "check_against_measurements": "At this dose the method failed its check. With La, Al and Y, mean shifts from the blank were 0.37 V off, where predicting no shift gives 0.29, though the three came out in the measured order. From the stack with no layer, which wasn't the check's zero, they were 0.20 V off. The measured values were interpolated or scaled from other doses, and the other elements and quantities are unchecked at this one. No measured shift was compared for Ac.", "limits": "There is no silicon channel, gate metal or fixed charge, and the layer was put at the interface by hand. The potentials have no explicit long-range electrostatics. PET-MAD's energies favour large dipoles more than r²SCAN's do, so it probably exaggerates differences between layers. The slab's free faces can set its gap. The melt's height is fixed by an assumed volume for each oxide, which the added thickness mostly repeats.", "note": "This is one small glass. Its step scatters from glass to glass by 0.6 to 1.2 V, depending on the layer, so only the mean of many is a prediction. A state's shares are as the DFT code divides it among the atoms, and another division would give other shares.", "zero_of_the_shifts": "The blank only adds HfO₂ to HfO₂, which should shift nothing, yet its vacuum step lies 0.41 ± 0.05 V from that of the stack with no layer, for an unknown cause. So the zero of these shifts is unsure by about that much, and those from the blank were mostly more negative than the measured ones.", "threshold_shift_of_all_cells_V": {"mean": -0.761, "standard_error": 0.081, "cells": 127, "mean_from_the_stack_with_no_layer": -0.349}, "r2SCAN": {"vacuum_step_hafnia_less_silica_eV": -0.456, "slab_gap_eV": 3.781, "highest_filled_state_shares": {"O": 0.94, "Si": 0.0, "Hf": 0.02, "Ac": 0.04}, "lowest_empty_state_shares": {"O": 0.6, "Si": 0.07, "Hf": 0.13, "Ac": 0.2}, "threshold_shift_V": -1.673, "largest_force_left_eV_per_angstrom": 0.109, "dopants": {"Ac": {"effective_coordination_number": 5.96, "oxygen_bond_angstrom": 2.56, "share_of_its_oxygens_on_Si": 0.36, "share_of_its_oxygens_on_Hf": 0.58}}, "Si_O_Si_bridges": 42, "oxygens_on_one_Si": 12, "O_O_bonds": 0}, "structure_from_the_learned_potentials": {"cell_angstrom": [10.5, 10.5, 32.0], "elements": "O Si O O O O O O O O O O O Si Si Si O O Si Si O O O O Si Si O Si Si O Si O Si O O O O Si O Si Si O O O Si O O O O O Si O O O O O O O Si O Si O Si O O Si Si Si Si O O O O Hf O O O Hf O O O Hf O O Hf O O Hf Hf O O Hf O O O O Hf O O O O Hf Hf O Hf O Hf Hf O Hf O O O Hf O O Hf O O Hf O O O Hf Hf O Hf O O O O Hf Hf O O Hf O O O O O Hf O O O Ac Ac O Ac O Ac O O O O O O O Ac Ac O O Ac Ac O O Ac Ac O Ac Ac O O O", "tags": "100110001110111100110010000011100110110001111101011010011110000111001100121121222111221122211111122121222221211212221121221121112212211221112221111111111111111111111111111111", "positions_angstrom": [[9.059, 4.667, 16.546], [8.002, 7.991, 6.281], [7.133, 3.147, 7.652], [8.52, 2.247, 12.183], [2.479, 5.832, 11.047], [8.863, 3.274, 5.744], [6.727, 7.056, 5.894], [1.797, 2.548, 8.731], [10.46, 6.476, 12.205], [3.046, 9.108, 14.858], [7.214, 4.294, 10.363], [3.029, 1.208, 6.817], [0.152, 9.665, 12.118], [8.326, 6.013, 15.921], [1.708, 3.134, 11.731], [2.952, 7.542, 14.624], [7.755, 9.486, 5.619], [6.931, 1.698, 5.395], [5.278, 2.625, 13.703], [3.29, 1.354, 11.904], [6.109, 5.636, 8.027], [7.339, 0.576, 7.755], [0.458, 3.183, 10.696], [2.779, 5.827, 8.632], [5.842, 5.8, 6.44], [6.678, 1.872, 8.522], [9.803, 2.257, 8.2], [6.895, 0.259, 6.197], [3.282, 9.428, 9.744], [2.256, 7.059, 13.228], [1.501, 6.002, 12.323], [10.271, 7.116, 8.412], [10.006, 3.238, 6.881], [3.526, 0.105, 10.892], [3.239, 2.858, 11.168], [5.298, 10.439, 6.199], [6.907, 5.472, 15.356], [7.343, 2.914, 11.292], [10.113, 4.796, 7.327], [2.876, 5.554, 7.033], [8.895, 7.682, 9.07], [7.013, 1.817, 10.107], [6.062, 2.107, 14.99], [4.413, 6.819, 14.636], [9.064, 6.477, 13.078], [0.11, 0.703, 9.998], [8.03, 8.326, 7.866], [7.811, 6.672, 9.797], [1.516, 6.285, 6.448], [4.399, 1.32, 13.105], [0.284, 9.68, 10.528], [4.183, 9.732, 8.364], [9.376, 6.55, 14.717], [0.881, 2.665, 6.232], [4.234, 6.1, 6.309], [9.43, 8.838, 10.074], [8.03, 7.663, 12.733], [8.365, 5.03, 12.919], [3.562, 6.362, 9.964], [3.01, 3.944, 6.839], [10.464, 6.344, 6.988], [6.355, 4.455, 5.625], [4.367, 0.51, 7.402], [1.412, 4.382, 12.772], [1.658, 9.221, 9.739], [6.598, 5.586, 9.573], [2.219, 2.569, 7.151], [7.271, 3.165, 6.039], [0.377, 2.154, 9.406], [3.82, 7.952, 10.145], [9.401, 7.14, 5.982], [5.075, 1.674, 8.305], [7.742, 10.035, 22.631], [9.176, 10.062, 26.177], [4.364, 6.279, 20.623], [6.372, 4.555, 22.022], [5.676, 8.598, 24.784], [5.709, 6.402, 22.41], [2.176, 0.821, 24.597], [2.177, 3.347, 24.785], [7.426, 0.855, 26.553], [7.164, 0.569, 19.616], [3.842, 2.069, 22.934], [4.581, 8.591, 17.372], [7.425, 7.48, 25.074], [3.924, 6.106, 26.545], [5.53, 8.323, 21.279], [3.58, 4.684, 19.464], [2.176, 10.064, 26.178], [3.927, 8.914, 26.605], [9.174, 0.816, 24.594], [5.845, 9.712, 22.679], [0.34, 10.019, 22.49], [8.521, 1.304, 18.283], [0.362, 2.771, 18.169], [8.188, 4.931, 19.506], [10.386, 1.319, 19.448], [3.926, 0.856, 26.548], [2.176, 8.596, 24.786], [5.665, 0.632, 21.201], [5.677, 6.072, 24.592], [1.182, 5.277, 22.431], [3.926, 2.231, 25.078], [9.176, 3.342, 24.789], [5.676, 4.815, 26.174], [7.423, 3.666, 26.604], [3.924, 7.482, 25.075], [1.185, 1.736, 16.617], [7.425, 8.914, 26.6], [3.254, 8.045, 21.363], [7.32, 7.392, 22.922], [0.427, 3.663, 26.604], [7.402, 9.248, 18.841], [5.677, 10.065, 26.177], [9.178, 8.593, 24.786], [0.423, 6.104, 26.554], [9.255, 1.014, 22.472], [7.578, 2.321, 22.838], [9.179, 6.065, 24.593], [2.008, 0.712, 22.515], [2.17, 6.07, 24.595], [3.926, 3.665, 26.603], [7.531, 9.885, 14.986], [8.253, 3.988, 21.244], [0.425, 7.476, 25.079], [3.99, 7.15, 23.074], [5.544, 2.584, 21.96], [6.996, 2.634, 20.232], [0.426, 8.913, 26.605], [7.425, 6.107, 26.545], [3.524, 9.775, 22.406], [2.176, 4.814, 26.177], [7.425, 2.228, 25.079], [0.5, 2.105, 23.024], [5.849, 1.071, 18.135], [0.426, 2.228, 25.078], [5.676, 3.348, 24.783], [5.186, 5.006, 18.125], [9.603, 2.566, 20.93], [1.614, 1.152, 20.559], [5.678, 0.822, 24.596], [9.176, 4.813, 26.177], [0.424, 0.853, 26.549], [1.901, 4.635, 20.804], [9.087, 0.086, 20.551], [3.646, 1.099, 19.159], [5.941, 5.794, 13.185], [4.415, 3.949, 14.01], [3.333, 4.716, 16.108], [4.37, 3.102, 20.461], [2.063, 8.399, 17.694], [3.013, 9.061, 19.722], [9.83, 5.311, 21.816], [2.399, 5.95, 18.339], [0.532, 0.048, 17.945], [2.078, 6.81, 15.79], [6.135, 3.16, 12.386], [5.111, 5.819, 10.339], [8.476, 10.081, 12.87], [9.56, 8.209, 21.363], [2.939, 0.763, 16.77], [10.134, 1.205, 15.416], [7.007, 3.403, 17.772], [4.986, 10.284, 15.728], [3.074, 3.251, 18.08], [1.396, 7.187, 22.01], [5.986, 7.326, 18.637], [9.776, 3.325, 14.272], [1.758, 1.668, 12.527], [8.857, 9.672, 16.91], [0.046, 5.268, 18.734], [10.465, 7.602, 19.215], [8.14, 7.178, 17.018], [1.36, 3.403, 15.53]]}, "structure_after_r2SCAN": {"cell_angstrom": [10.5, 10.5, 32.0], "elements": "O Si O O O O O O O O O O O Si Si Si O O Si Si O O O O Si Si O Si Si O Si O Si O O O O Si O Si Si O O O Si O O O O O Si O O O O O O O Si O Si O Si O O Si Si Si Si O O O O Hf O O O Hf O O O Hf O O Hf O O Hf Hf O O Hf O O O O Hf O O O O Hf Hf O Hf O Hf Hf O Hf O O O Hf O O Hf O O Hf O O O Hf Hf O Hf O O O O Hf Hf O O Hf O O O O O Hf O O O Ac Ac O Ac O Ac O O O O O O O Ac Ac O O Ac Ac O O Ac Ac O Ac Ac O O O", "tags": "100110001110111100110010000011100110110001111101011010011110000111001100121121222111221122211111122121222221211212221121221121112212211221112221111111111111111111111111111111", "positions_angstrom": [[8.992, 4.544, 16.384], [8.002, 7.991, 6.281], [7.133, 3.147, 7.652], [8.56, 2.282, 12.136], [2.469, 5.789, 10.978], [8.863, 3.274, 5.744], [6.727, 7.056, 5.894], [1.797, 2.548, 8.731], [10.466, 6.498, 12.149], [2.971, 9.135, 14.772], [7.217, 4.285, 10.307], [3.029, 1.208, 6.817], [0.34, 9.579, 12.058], [8.251, 5.902, 15.802], [1.746, 3.178, 11.706], [2.924, 7.581, 14.471], [7.755, 9.486, 5.619], [6.931, 1.698, 5.395], [5.28, 2.646, 13.645], [3.292, 1.367, 11.872], [6.109, 5.636, 8.027], [7.339, 0.576, 7.755], [0.478, 3.215, 10.681], [2.779, 5.827, 8.632], [5.842, 5.8, 6.44], [6.678, 1.872, 8.522], [9.803, 2.257, 8.2], [6.895, 0.259, 6.197], [3.265, 9.431, 9.73], [2.31, 7.169, 13.012], [1.503, 6.044, 12.25], [10.271, 7.116, 8.412], [10.006, 3.238, 6.881], [3.506, 0.101, 10.871], [3.259, 2.867, 11.108], [5.298, 10.439, 6.199], [6.854, 5.354, 15.219], [7.368, 2.922, 11.269], [10.113, 4.796, 7.327], [2.876, 5.554, 7.033], [8.895, 7.682, 9.07], [7.022, 1.828, 10.086], [6.072, 2.141, 14.938], [4.392, 6.882, 14.525], [9.041, 6.543, 12.989], [0.14, 0.71, 10.004], [8.03, 8.326, 7.866], [7.809, 6.676, 9.78], [1.516, 6.285, 6.448], [4.428, 1.328, 13.037], [0.315, 9.662, 10.486], [4.183, 9.732, 8.364], [9.346, 6.448, 14.643], [0.881, 2.665, 6.232], [4.234, 6.1, 6.309], [9.453, 8.856, 10.016], [8.095, 7.8, 12.733], [8.318, 5.121, 12.734], [3.566, 6.364, 9.956], [3.01, 3.944, 6.839], [10.464, 6.344, 6.988], [6.355, 4.455, 5.625], [4.367, 0.51, 7.402], [1.449, 4.432, 12.736], [1.659, 9.237, 9.604], [6.607, 5.584, 9.567], [2.219, 2.569, 7.151], [7.271, 3.165, 6.039], [0.377, 2.16, 9.424], [3.81, 7.955, 10.137], [9.401, 7.14, 5.982], [5.075, 1.674, 8.305], [7.611, 9.935, 22.41], [9.076, 9.921, 25.992], [4.278, 6.196, 20.452], [6.263, 4.469, 21.843], [5.576, 8.458, 24.599], [5.605, 6.315, 22.246], [2.076, 0.68, 24.412], [2.077, 3.206, 24.601], [7.327, 0.714, 26.368], [7.077, 0.49, 19.468], [3.767, 1.962, 22.772], [4.55, 8.571, 17.289], [7.325, 7.339, 24.889], [3.825, 5.965, 26.36], [5.409, 8.23, 21.222], [3.453, 4.6, 19.282], [2.077, 9.923, 25.994], [3.828, 8.773, 26.42], [9.074, 0.675, 24.41], [5.686, 9.727, 22.502], [0.214, 9.956, 22.323], [8.451, 1.195, 18.15], [0.213, 2.782, 17.945], [8.015, 4.893, 19.274], [10.303, 1.384, 19.267], [3.827, 0.715, 26.364], [2.077, 8.456, 24.602], [5.522, 0.564, 20.995], [5.577, 5.932, 24.407], [1.001, 5.24, 22.199], [3.826, 2.09, 24.893], [9.076, 3.201, 24.604], [5.576, 4.674, 25.989], [7.323, 3.525, 26.419], [3.825, 7.341, 24.891], [1.132, 1.681, 16.424], [7.325, 8.773, 26.416], [3.154, 7.942, 21.204], [7.282, 7.196, 22.748], [0.328, 3.522, 26.419], [7.4, 9.059, 19.004], [5.577, 9.924, 25.992], [9.078, 8.452, 24.601], [0.324, 5.963, 26.369], [9.145, 0.979, 22.279], [7.449, 2.196, 22.693], [9.08, 5.924, 24.408], [1.875, 0.597, 22.313], [2.071, 5.929, 24.41], [3.827, 3.524, 26.419], [7.538, 9.756, 15.16], [8.109, 3.971, 20.989], [0.326, 7.336, 24.894], [3.851, 6.977, 22.91], [5.435, 2.526, 21.762], [6.915, 2.536, 20.069], [0.327, 8.772, 26.42], [7.326, 5.966, 26.36], [3.403, 9.662, 22.288], [2.076, 4.673, 25.992], [7.325, 2.088, 24.894], [0.401, 2.017, 22.858], [5.795, 0.936, 17.967], [0.327, 2.087, 24.893], [5.576, 3.207, 24.598], [5.068, 4.881, 17.939], [9.521, 2.588, 20.786], [1.516, 1.147, 20.412], [5.579, 0.681, 24.412], [9.076, 4.672, 25.993], [0.324, 0.712, 26.364], [1.778, 4.6, 20.612], [9.036, 0.115, 20.402], [3.526, 1.009, 18.97], [5.916, 5.844, 13.079], [4.39, 3.955, 13.896], [3.254, 4.736, 15.977], [4.263, 3.047, 20.298], [2.083, 8.418, 17.46], [2.896, 8.998, 19.612], [9.689, 5.333, 21.502], [2.332, 5.952, 18.168], [0.553, 0.104, 17.818], [1.974, 6.797, 15.543], [6.154, 3.163, 12.336], [5.116, 5.829, 10.313], [8.854, 10.251, 13.264], [9.327, 8.203, 21.123], [2.9, 0.757, 16.562], [10.162, 1.118, 15.094], [6.902, 3.265, 17.496], [5.05, 10.223, 15.615], [2.891, 3.191, 17.94], [1.265, 7.137, 21.84], [5.9, 7.177, 18.53], [9.762, 3.465, 14.176], [1.778, 1.711, 12.501], [8.925, 9.343, 17.085], [-0.063, 5.284, 18.533], [10.279, 7.708, 18.85], [8.042, 6.986, 16.963], [1.318, 3.375, 15.38]]}, "run_times": ["melt and quench of 2 cells with the learned potential PET-MAD, 64 runs (174 atoms): 2,699 to 5,147 s each on 4 vCPUs (AMD EPYC, Intel Xeon).", "r²SCAN relaxation, 128 runs (174 atoms): 419 to 4,135 s each on 16 vCPUs (AMD EPYC, Intel Xeon).", "a step, with no result as it stopped with an error, 8 runs: 7 to 9 s each on 16 vCPUs (AMD EPYC, Intel Xeon)."]}